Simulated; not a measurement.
{"formula": "Sm2Te5", "space_group": "Cmcm", "property": "band gap", "method": {"name": "HSE06, without phonons or spin–orbit coupling", "program": "our DFT code", "known_error": "In our tests HSE06 closed several narrow gaps, of up to 0.3 eV, and an optical one of 0.75 eV. A zero can also be false where the real crystal has a lower symmetry."}, "notes": ["The calculation keeps the crystal's symmetry, so it could miss a gap that needs orbitals or charges to order, or atoms to pair.", "The remaining notes are on the crystal's structure and ground state.", "Sm is calculated as trivalent, with its 4f electrons held in the core, so their moment and levels are left out. Its PAW file is pslibrary's, regenerated with an added f projector that was set by agreement with VASP.", "The ground state's values with spin–orbit coupling are our DFT code's without it, plus the changes that VASP finds in r²SCAN, since our DFT code can't add it with our PAW files that hold 4f electrons in the core."], "values": {"band_gap_eV": 0.0}, "structure": {"cell": {"a": 4.41, "b": 44.126, "c": 4.364}, "sites": [["Sm", "4c", 0, 0.0989, 0.25], ["Sm", "4c", 0, 0.3069, 0.25], ["Te", "4c", 0, 0.1733, 0.25], ["Te", "4c", 0, 0.3793, 0.25], ["Te", "4c", 0, 0.5426, 0.25], ["Te", "4c", 0, 0.7501, 0.25], ["Te", "4c", 0, 0.9576, 0.25]], "relaxed_in": "r²SCAN+rVV10", "starting_structure": "a calculated one from the Materials Project"}, "ground_state": {"method": "r²SCAN+rVV10", "program": "our DFT code", "energy_above_hull_meV_per_atom": 1, "band_gap_eV": 0.0, "band_gap_with_spin_orbit_eV": 0.0, "magnetic_order_without_4f_moments": "none"}, "run_times": {"this_property": ["Our DFT code, HSE06 single point with band energies (14 atoms, 42 k-points, bands at 11 k-points): 7.3 min on 32 vCPUs (AMD EPYC)."]}}